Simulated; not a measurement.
{"formula": "CdH3SI3", "space_group": "Pm", "property": "band gap", "method": {"name": "HSE06, without phonons or spin–orbit coupling, but for the values that name the coupling", "program": "dft", "known_error": "In our tests on 150 semiconductors to which it gave 1 to 4 eV, HSE06 missed the measured gap by 0.3 eV on average, and was up to about 1 eV too narrow in ionic ones."}, "notes": ["The change that spin–orbit coupling makes to the gap is from HSE06 made self-consistent with it.", "In our tests on 16 gaps under 4 eV, HSE06 with the coupling was 0.2 eV narrower than measured on average, and it can be 1 eV narrower in an ionic crystal.", "Coordinates of k are in the reciprocal axes of the conventional cell."], "values": {"band_gap_eV": 3.13, "gap_type": "indirect, but nearly direct", "valence_top_at": "zone-boundary point k = (0.5, 0, 0)", "conduction_bottom_at": "Γ", "least_direct_gap_eV": 3.14, "least_direct_gap_at": "Γ", "band_gap_with_spin_orbit_eV": 2.8, "gap_type_with_spin_orbit": "direct, or nearly so", "least_direct_gap_with_spin_orbit_eV": 2.8}, "structure": {"cell": {"a": 6.894, "b": 4.644, "c": 7.221, "beta": 98.78}, "sites": [["Cd", "1a", 0, 0, 0], ["H", "1b", 0.4089, 0.5, 0.4607], ["H", "2c", 0.6018, 0.2883, 0.6526], ["S", "1b", 0.6079, 0.5, 0.5144], ["I", "1a", 0.1552, 0, 0.3692], ["I", "1a", 0.5859, 0, 0.9247], ["I", "1b", 0.0906, 0.5, 0.8022]], "relaxed_in": "r²SCAN+rVV10", "starting_structure": "a calculated one from the Alexandria database"}, "ground_state": {"method": "r²SCAN+rVV10", "program": "dft", "energy_above_hull_meV_per_atom": 40, "band_gap_eV": 2.6, "band_gap_with_spin_orbit_eV": 2.3, "magnetic_order": "none"}, "notes_on_the_results": {"notes": ["The remaining notes are on the crystal's structure and ground state.", "The crystal's relaxation began in space group P1 with 8 atoms in the primitive cell, and ended within 0.03 Å of the higher symmetry of space group Pm."]}, "run_times": {"this_property": ["HSE06 single point with band energies, 2 runs (8 atoms): 23 s (18 k-points, bands at 1 k-point) and 25 s (48 k-points, bands at 4 k-points) on 16 vCPUs (Intel Xeon).", "HSE06+SOC single point with band energies (8 atoms, 18 k-points, bands at 1 k-point): 78 s on 16 vCPUs (Intel Xeon).", "Together these used 34 vCPU-minutes."]}}